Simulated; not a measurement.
{"formula": "Mg2GaPN4", "space_group": "Pmn2_1", "property": "quasiparticle band gap", "method": {"name": "G₀W₀ from r²SCAN, without phonons or spin–orbit coupling, but for the values that name the coupling", "program": "dft", "known_error": "In our tests on 44 semiconductors without heavy atoms, none an oxide, G₀W₀ from r²SCAN missed the measured band gap by 0.15 eV on average, and was more often too wide."}, "notes": ["For the gap with spin–orbit coupling, each band edge is moved as the coupling moves it in r²SCAN.", "Excitons absorb light below this gap: by some tens of meV in a covalent semiconductor, by up to several tenths of an eV in an oxide, and by 1 to 4 eV where molecular ions or separate groups, such as NO₂⁻ or VO₄³⁻, hold them.", "The DFT code gives the quasiparticle levels, and our own scripts extrapolate them in plane waves and k-points and interpolate them onto a denser mesh of k-points.", "Coordinates of k are in the reciprocal axes of the conventional cell."], "caution": "Some of these results are doubtful; see the notes after them.", "values": {"band_gap_eV": 4.62, "gap_type": "direct, or nearly so", "valence_top_at": "Γ", "conduction_bottom_at": "Γ", "least_direct_gap_eV": 4.62, "numerical_error_eV": 0.06, "quasiparticle_weight_at_valence_top": 0.79, "quasiparticle_weight_at_conduction_bottom": 0.83, "gap_between_the_same_states_in_r²SCAN_eV": 3.13, "gap_between_the_same_states_with_bare_exchange_eV": 11.5, "band_gap_with_spin_orbit_eV": 4.62, "least_direct_gap_with_spin_orbit_eV": 4.62}, "structure": {"cell": {"a": 6.144, "b": 5.633, "c": 5.075}, "sites": [["Mg", "4b", 0.2479, 0.171, 0], ["Ga", "2a", 0, 0.3542, 0.4933], ["P", "2a", 0, 0.6644, 0.9904], ["N", "2a", 0, 0.3924, 0.1112], ["N", "2a", 0, 0.6553, 0.667], ["N", "4b", 0.2226, 0.8126, 0.089]], "relaxed_in": "r²SCAN", "starting_structure": "a calculated one from the Alexandria database"}, "ground_state": {"method": "r²SCAN", "program": "dft", "energy_above_hull_meV_per_atom": 34, "band_gap_eV": 3.13, "magnetic_order": "none"}, "notes_on_the_results": {"notes": ["Other k-points, in another valley or along a flat band, lie so near an edge in energy that whether the gap is direct is too close to tell. Taken at face value, the valence band is 0.03 eV lower at the zone-boundary point k = (0, 0.5, 0) than at Γ.", "On 32 k-points, with the screening and the empty bands cut off at 100 eV, G₀W₀'s gap is an unconverged 4.36 eV. Extrapolating the mesh, from 16 and 32 points, changes that by −0.01 eV. Extrapolating the basis, by runs with harder PAW files and cutoffs of up to 260 eV on a coarser mesh, and by a remainder that is fitted to higher cutoffs in small cells, changes it by +0.27 eV. The numerical error is about ±0.06 eV, mostly from the basis.", "Spin–orbit coupling changes r²SCAN's gap by under 0.02 eV."]}, "run_times": {"this_property": ["G₀W₀@r²SCAN quasiparticle energies with their ground state, 6 runs (16 atoms): from 7 s (2 k-points, 457 bands, 100 eV screening cutoff) to 68 s (32 k-points, 457 bands, 100 eV screening cutoff) on 4 vCPUs (AMD EPYC), summing to 3.1 min.", "r²SCAN single point with band energies (16 atoms, 54 k-points, bands at 7 k-points): 11 s on 4 vCPUs (AMD EPYC).", "r²SCAN+SOC single point with band energies (16 atoms, 54 k-points, with a search for the band edges over many further k-points): 12 s on 16 vCPUs (AMD EPYC).", "Together these used 16 vCPU-minutes."]}}